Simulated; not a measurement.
{"material": "amorphous SiO₂/largely crystalline HfO₂ with an oxide layer of 50% Ge and 50% V, at 3.6×10¹⁴ cations/cm²", "family": "thinner and thicker dipole layers between amorphous silica and largely crystalline hafnia", "design": {"dopant": "V", "codopant": "Ge", "share": 50, "cations": 4}, "added_cations_1e14_per_cm2": {"Ge": 1.81, "V": 1.81}, "method": "Learned potentials made this structure. NEP89 quenched the two films, and PET-MAD relaxed them, and then, with every mass set to 25 u, melted the middle of the stack at 5000 K, held it at 3200 K for 4.5 ps, cooled it to 1400 K in 9 ps and then to 100 K, and relaxed it. r²SCAN at 500 eV (PAW, Γ point, dipole correction) then relaxed it for up to 12 steps, towards 0.12 eV/Å. Atoms tagged 0 stayed where the potentials put them, and those tagged 2 moved as one body. The undoped stacks' and crystalline oxides' values were calculated beforehand in the DFT code, with the same PAW files. A threshold shift is the vacuum step of a blank, which is the same stack with a layer of HfO₂, less this stack's. The blank's layer has as many cations as this one. What HSE06 adds to the blank is taken from a blank with eight. No cell was tested for whether bonds still join the silica to the hafnia.", "check_against_measurements": "At this dose the method failed its check. With La, Al and Y, mean shifts from the blank were 0.165 V off, where predicting no shift gives 0.166, though the three came out in the measured order. From the stack with no layer, which wasn't the check's zero, they were 0.05 V off. The measured values were interpolated or scaled from other doses, and the other elements and quantities are unchecked at this one. No measured shift was compared for Ge. No measured shift was compared for V.", "limits": "There is no silicon channel, gate metal or fixed charge, and the layer was put at the interface by hand. The potentials have no explicit long-range electrostatics. PET-MAD's energies favour large dipoles more than r²SCAN's do, so it probably exaggerates differences between layers. The slab's free faces can set its gap. The melt's height is fixed by an assumed volume for each oxide, which the added thickness mostly repeats.", "note": "This is one small glass. Its step scatters from glass to glass by 0.6 to 1.2 V, depending on the layer, so only the mean of many is a prediction. A state's shares are as the DFT code divides it among the atoms, and another division would give other shares.", "zero_of_the_shifts": "The blank only adds HfO₂ to HfO₂, which should shift nothing, yet its vacuum step lies 0.21 ± 0.05 V from that of the stack with no layer, for an unknown cause. So the zero of these shifts is unsure by about that much, and those from the blank were mostly more negative than the measured ones. This layer's mean shift is negative from the blank and positive from the stack with no layer, so the calculation doesn't show which way it moves a threshold.", "threshold_shift_of_all_cells_V": {"mean": -0.14, "standard_error": 0.072, "cells": 121, "mean_from_the_stack_with_no_layer": 0.063}, "r2SCAN": {"vacuum_step_hafnia_less_silica_eV": -1.965, "slab_gap_eV": 2.343, "highest_filled_state_shares": {"Si": 0.02, "O": 0.95, "Hf": 0.03, "V": 0.0, "Ge": 0.0}, "lowest_empty_state_shares": {"Si": 0.01, "O": 0.22, "Hf": 0.02, "V": 0.75, "Ge": 0.0}, "threshold_shift_V": 0.804, "largest_force_left_eV_per_angstrom": 0.068, "dopants": {"Ge": {"effective_coordination_number": 4.48, "oxygen_bond_angstrom": 1.791, "share_of_its_oxygens_on_Si": 0.11, "share_of_its_oxygens_on_Hf": 0.67}, "V": {"effective_coordination_number": 4.31, "oxygen_bond_angstrom": 1.75, "share_of_its_oxygens_on_Si": 0.44, "share_of_its_oxygens_on_Hf": 0.33}}, "Si_O_Si_bridges": 44, "oxygens_on_one_Si": 8, "O_O_bonds": 0}, "structure_from_the_learned_potentials": {"cell_angstrom": [10.5, 10.5, 28.0], "elements": "Si Si O O Si O O Si O Si Si Si O O O O Si Si O O O O Si O O O O O Si O Si O O O O O Si O Si O Si O O O O O O O O O Si O Si Si Si Si O Si O O O O O Si Si O O O O O O Si O Hf O Hf O O O O O O O O O Hf O Hf Hf O O O O O O Hf Hf O Hf Hf O O O O O O Hf Hf O Hf Hf Hf O O Hf O Hf O O Hf O Hf O O Hf Hf O Hf O O O O O O Hf O O O O Hf O Hf O O V O O V O O O O O Ge Ge O O", "tags": "0110000100011010001011010101101001010110101110000001011100011110110101012221211111212112122112121111211222211121222122222222121122211122112211111111111111111", "positions_angstrom": [[4.136, 7.156, 6.376], [7.906, 10.22, 12.176], [0.826, 4.676, 15.275], [8.192, 3.64, 8.694], [0.783, 10.255, 6.028], [3.46, 0.611, 9.06], [5.888, 6.121, 8.594], [4.053, 6.254, 11.714], [10.328, 5.417, 7.973], [1.398, 2.364, 6.521], [1.23, 7.497, 5.947], [5.834, 5.667, 14.195], [8.628, 1.103, 12.627], [1.045, 3.868, 6.097], [4.119, 4.766, 11.056], [9.166, 0.664, 8.893], [3.33, 0.616, 7.452], [4.938, 7.411, 8.991], [4.641, 6.166, 13.203], [4.761, 0.127, 6.913], [6.52, 0.286, 11.473], [6.886, 5.145, 13.04], [5.347, 4.935, 7.572], [5.037, 9.243, 17.178], [4.253, 4.158, 8.482], [6.949, 2.375, 17.183], [7.31, 9.97, 7.129], [1.196, 6.206, 9.938], [9.214, 7.949, 10.962], [4.71, 5.647, 6.257], [8.559, 3.467, 10.269], [0.608, 2.029, 7.902], [0.932, 1.259, 5.392], [1.089, 0.681, 10.146], [3.703, 7.352, 7.935], [5.135, 2.379, 10.183], [5.804, 9.42, 7.197], [2.625, 2.817, 10.173], [8.193, 5.694, 12.336], [8.168, 1.87, 6.747], [10.475, 1.513, 9.314], [9.794, 10.191, 6.624], [7.386, 2.771, 11.117], [6.217, 7.006, 15.054], [2.579, 6.839, 12.011], [0.265, 6.257, 5.504], [1.03, 7.616, 7.576], [5.348, 8.243, 6.129], [2.071, 10.156, 7.046], [5.714, 8.797, 8.701], [7.937, 3.423, 7.121], [9.976, 2.694, 10.288], [8.584, 0.428, 7.371], [2.621, 1.188, 10.335], [4.047, 3.578, 9.971], [1.14, 6.34, 11.556], [6.418, 3.913, 6.944], [10.377, 4.962, 6.41], [2.784, 7.264, 5.519], [4.644, 7.279, 10.58], [0.016, 7.484, 11.842], [8.81, 4.825, 11.112], [5.648, 4.4, 15.196], [0.256, 6.779, 8.741], [3.815, 1.399, 13.2], [8.821, 9.495, 11.045], [2.973, 2.084, 6.823], [9.537, 7.608, 9.402], [0.846, 8.879, 5.177], [7.976, 7.122, 11.614], [8.918, 4.305, 6.166], [6.088, 1.867, 11.394], [3.611, 0.471, 22.759], [10.231, 7.469, 21.296], [6.097, 2.219, 20.996], [8.556, 5.718, 18.712], [6.095, 5.718, 21.003], [4.771, 5.868, 17.239], [0.895, 4.937, 12.404], [7.472, 4.028, 18.899], [7.343, 5.72, 17.043], [2.203, 3.875, 18.941], [0.846, 9.217, 21.003], [9.929, 5.613, 17.254], [0.844, 5.72, 21.009], [0.479, 7.358, 17.169], [7.593, 0.804, 15.251], [2.318, 2.22, 22.388], [6.357, 0.465, 16.816], [8.86, 3.968, 22.764], [8.82, 2.224, 20.8], [7.549, 9.021, 16.647], [2.24, 0.616, 18.781], [3.573, 2.226, 20.804], [7.538, 0.401, 18.514], [10.231, 3.969, 21.293], [3.462, 2.237, 18.629], [1.764, 0.374, 16.222], [0.737, 4.016, 17.469], [8.575, 2.324, 18.598], [6.096, 9.218, 21.0], [9.987, 2.446, 17.195], [9.992, 4.002, 19.198], [3.572, 9.217, 20.807], [3.609, 3.968, 22.762], [8.818, 5.718, 20.807], [2.317, 5.718, 22.392], [3.695, 9.373, 18.692], [10.104, 0.38, 19.118], [8.567, 9.17, 18.678], [2.317, 9.217, 22.391], [8.974, 9.107, 15.134], [8.86, 0.472, 22.754], [8.858, 7.469, 22.766], [7.566, 9.217, 22.388], [9.972, 7.502, 19.058], [10.234, 0.469, 21.287], [6.418, 3.968, 22.813], [3.568, 5.718, 20.806], [7.568, 2.22, 22.384], [3.608, 7.468, 22.761], [4.984, 0.47, 21.289], [6.421, 0.471, 22.814], [1.168, 3.967, 22.82], [3.461, 5.606, 18.701], [7.566, 5.718, 22.391], [1.944, 6.02, 17.507], [6.088, 4.205, 17.163], [1.171, 0.47, 22.814], [1.168, 7.471, 22.823], [6.418, 7.469, 22.816], [4.36, 7.494, 19.174], [4.751, 0.556, 19.205], [1.855, 8.815, 17.934], [4.98, 3.968, 21.288], [8.82, 9.215, 20.805], [4.766, 3.889, 18.905], [9.613, 3.026, 14.103], [0.846, 2.221, 21.0], [4.981, 7.467, 21.29], [4.095, 0.448, 14.509], [6.112, 7.428, 16.997], [7.355, 7.534, 18.775], [2.693, 2.298, 14.051], [2.955, 1.467, 15.661], [4.432, 1.486, 16.828], [3.172, 0.778, 11.818], [10.488, 4.514, 13.877], [9.25, 5.707, 13.63], [7.895, 9.213, 13.445], [10.277, 7.661, 15.356], [10.102, 0.179, 14.752], [10.008, 9.399, 17.173], [8.972, 1.41, 14.301], [0.881, 10.418, 17.845], [2.422, 2.81, 16.727], [5.195, 2.145, 12.744]]}, "structure_after_r2SCAN": {"cell_angstrom": [10.5, 10.5, 28.0], "elements": "Si Si O O Si O O Si O Si Si Si O O O O Si Si O O O O Si O O O O O Si O Si O O O O O Si O Si O Si O O O O O O O O O Si O Si Si Si Si O Si O O O O O Si Si O O O O O O Si O Hf O Hf O O O O O O O O O Hf O Hf Hf O O O O O O Hf Hf O Hf Hf O O O O O O Hf Hf O Hf Hf Hf O O Hf O Hf O O Hf O Hf O O Hf Hf O Hf O O O O O O Hf O O O O Hf O Hf O O V O O V O O O O O Ge Ge O O", "tags": "0110000100011010001011010101101001010110101110000001011100011110110101012221211111212112122112121111211222211121222122222222121122211122112211111111111111111", "positions_angstrom": [[4.136, 7.156, 6.376], [7.998, 10.386, 12.04], [0.928, 4.954, 15.131], [8.192, 3.64, 8.694], [0.783, 10.255, 6.028], [3.46, 0.611, 9.06], [5.888, 6.121, 8.594], [4.037, 6.332, 11.7], [10.328, 5.417, 7.973], [1.398, 2.364, 6.521], [1.23, 7.497, 5.947], [5.904, 5.862, 14.089], [8.775, 1.264, 12.404], [1.045, 3.868, 6.097], [4.024, 4.838, 11.05], [9.166, 0.664, 8.893], [3.33, 0.616, 7.452], [4.938, 7.411, 8.991], [4.615, 6.246, 13.187], [4.761, 0.127, 6.913], [6.594, 0.435, 11.385], [6.902, 5.305, 12.907], [5.347, 4.935, 7.572], [5.242, 9.609, 16.982], [4.253, 4.158, 8.482], [7.164, 2.726, 17.005], [7.31, 9.97, 7.129], [1.242, 6.278, 9.916], [9.231, 8.069, 10.873], [4.71, 5.647, 6.257], [8.608, 3.564, 10.25], [0.608, 2.029, 7.902], [0.932, 1.259, 5.392], [1.084, 0.708, 10.157], [3.703, 7.352, 7.935], [5.145, 2.469, 10.156], [5.804, 9.42, 7.197], [2.615, 2.84, 10.156], [8.225, 5.841, 12.233], [8.168, 1.87, 6.747], [10.468, 1.53, 9.312], [9.794, 10.191, 6.624], [7.398, 2.967, 11.119], [6.31, 7.246, 14.857], [2.603, 7.028, 11.986], [0.265, 6.257, 5.504], [1.03, 7.616, 7.576], [5.348, 8.243, 6.129], [2.071, 10.156, 7.046], [5.714, 8.797, 8.701], [7.937, 3.423, 7.121], [9.996, 2.746, 10.264], [8.584, 0.428, 7.371], [2.619, 1.214, 10.315], [4.018, 3.633, 9.974], [1.18, 6.524, 11.508], [6.418, 3.913, 6.944], [10.377, 4.962, 6.41], [2.784, 7.264, 5.519], [4.678, 7.318, 10.578], [0.044, 7.653, 11.761], [8.888, 4.956, 11.043], [5.78, 4.622, 15.116], [0.256, 6.779, 8.741], [3.898, 1.523, 13.109], [8.863, 9.612, 10.913], [2.973, 2.084, 6.823], [9.531, 7.629, 9.343], [0.846, 8.879, 5.177], [7.988, 7.266, 11.528], [8.918, 4.305, 6.166], [6.139, 2.005, 11.339], [3.821, 0.878, 22.554], [10.44, 7.876, 21.091], [6.307, 2.627, 20.791], [8.757, 6.11, 18.516], [6.304, 6.126, 20.798], [4.983, 6.221, 17.074], [0.945, 5.108, 12.323], [7.692, 4.404, 18.724], [7.547, 6.085, 16.848], [2.411, 4.278, 18.763], [1.055, 9.624, 20.799], [10.138, 6.013, 17.078], [1.053, 6.127, 20.804], [0.711, 7.732, 16.977], [7.764, 1.117, 15.06], [2.528, 2.627, 22.183], [6.544, 0.822, 16.633], [9.069, 4.375, 22.56], [9.03, 2.632, 20.595], [7.748, 9.341, 16.462], [2.442, 1.005, 18.607], [3.783, 2.633, 20.599], [7.746, 0.755, 18.313], [10.44, 4.376, 21.088], [3.653, 2.623, 18.444], [1.866, 0.759, 16.065], [0.931, 4.402, 17.301], [8.783, 2.686, 18.398], [6.305, 9.625, 20.796], [10.192, 2.828, 17.012], [10.198, 4.395, 19.005], [3.781, 9.624, 20.602], [3.818, 4.376, 22.557], [9.027, 6.125, 20.603], [2.526, 6.125, 22.188], [3.902, 9.767, 18.491], [10.3, 0.78, 18.916], [8.753, 9.521, 18.477], [2.526, 9.625, 22.186], [9.191, 9.392, 14.965], [9.069, 0.879, 22.55], [9.068, 7.876, 22.561], [7.776, 9.624, 22.184], [10.179, 7.895, 18.865], [10.444, 0.876, 21.082], [6.628, 4.375, 22.609], [3.778, 6.125, 20.601], [7.777, 2.627, 22.18], [3.818, 7.875, 22.556], [5.193, 0.877, 21.085], [6.63, 0.878, 22.609], [1.378, 4.374, 22.615], [3.663, 5.993, 18.508], [7.775, 6.125, 22.186], [2.17, 6.405, 17.288], [6.307, 4.553, 17.049], [1.38, 0.877, 22.609], [1.378, 7.878, 22.619], [6.627, 7.877, 22.612], [4.56, 7.89, 18.965], [4.968, 0.951, 18.996], [2.056, 9.203, 17.768], [5.19, 4.376, 21.084], [9.03, 9.622, 20.601], [4.97, 4.269, 18.746], [9.705, 3.268, 13.91], [1.056, 2.628, 20.796], [5.19, 7.874, 21.085], [4.165, 0.639, 14.448], [6.297, 7.778, 16.778], [7.541, 7.897, 18.593], [2.829, 2.535, 13.906], [3.095, 1.815, 15.528], [4.605, 1.848, 16.638], [3.227, 0.84, 11.788], [10.534, 4.77, 13.773], [9.27, 5.935, 13.536], [8.022, 9.431, 13.343], [10.513, 7.976, 15.161], [10.293, 0.451, 14.505], [10.202, 9.758, 16.98], [9.12, 1.635, 14.057], [1.072, 10.793, 17.676], [2.606, 3.181, 16.569], [5.276, 2.275, 12.696]]}, "run_times": ["melt and quench of 2 cells with the learned potential PET-MAD, 64 runs (157 atoms): 1,964 to 4,456 s each on 4 vCPUs (AMD EPYC, Intel Xeon).", "r²SCAN relaxation, 128 runs (157 atoms): 90 to 927 s each on 16 vCPUs (AMD EPYC, Intel Xeon).", "HSE06 single point, 4 runs (157 atoms): 409 to 701 s each on 16 vCPUs (AMD EPYC)."]}